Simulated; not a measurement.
{"formula": "La(SO4)Cl", "space_group": "P2_1/c", "property": "lattice thermal conductivity", "of": {"temperature_K": 600}, "method": {"name": "the phonons' Boltzmann equation with three-phonon, four-phonon and isotope scattering, and wave-like tunnelling between branches, on forces from r²SCAN", "program": "The DFT code, phono3py 4.13 and FourPhonon 1.3, with our own scripts for the force constants", "known_error": "In our tests near 300 K, some in PBEsol, crystals that were too anharmonic for this method or had imaginary modes came out at 0.3 to 4 times the measured value."}, "notes": ["The crystal is taken as perfectly ordered, and any mixing of its elements on one kind of site, as in a solid solution, would usually lower the conductivity, and greatly if their masses differ widely.", "Wavevectors q are in the reciprocal axes of the conventional cell.", "The remaining notes are on the crystal's structure and ground state.", "The gap in r²SCAN is typically 20 to 30% too narrow, by our tests."], "caution": "Some of these results are doubtful; see the notes after them.", "values": {"conductivity_W_per_m_K": null}, "structure": {"cell": {"a": 6.779, "b": 8.196, "c": 8.654, "beta": 114.05}, "sites": [["La", "4e", 0.1185, 0.1939, 0.2284], ["S", "4e", 0.2763, 0.5823, 0.0647], ["Cl", "4e", 0.231, 0.0348, 0.9709], ["O", "4e", 0.1312, 0.6826, 0.1156], ["O", "4e", 0.1763, 0.5854, 0.8739], ["O", "4e", 0.2841, 0.089, 0.6175], ["O", "4e", 0.4921, 0.6529, 0.1274]], "relaxed_in": "r²SCAN", "starting_structure": "a calculated one from the Materials Project"}, "ground_state": {"method": "r²SCAN", "program": "dft", "energy_above_hull_meV_per_atom": 0, "magnetic_order": "none"}, "notes_on_the_results": {"notes": ["The conductivity isn't settled, since the calculation gives its phonons a mean width of 13.7% of their frequencies, which is too wide for the method, whose limit is 8%. That width may be the method's error, since the crystal has stiff bonds, with phonons up to 1271 cm⁻¹, and where such bonds swing, as in a molecular ion, this method can overstate four-phonon scattering. Without four-phonon scattering, whose calculated rates are unsure once they are so high, the mean width would be 5.0%. The fitted force constants give no imaginary phonon.", "The solution itself came to 0.67 W/(m K), as a mean over directions. That and the figures below may be far off, and count as no values. In our tests, crystals that were too anharmonic mostly came out at 0.4 to 0.9 times their measured conductivities, but CuI at 4 times. The force constants were fitted to the forces in 70 randomly displaced supercells, with Born charges found by perturbation theory with r²SCAN.", "By direction, the solution came to 0.74 W/(m K) along a, 0.68 along b and 0.60 along c.", "The heat capacity is 2.33 MJ/(m³ K). In displacements as large as classical thermal motion's, the cubic forces are 18% of the harmonic ones. The strongest bonds set that figure, which says little of a loosely held atom. Over all the modes, most of which carry little heat, the phonons' widths are on average 13.7% of their frequencies, and would be 5.0% without four-phonon scattering. Four-phonon collisions make 49% of the scattering of those that carry the heat.", "Half of the heat is carried by phonons below 56 cm⁻¹, and nine tenths below 430, in a spectrum that reaches 1271 and whose widest gap runs from 647 to 977. Half is carried by free paths of over 0.79 nm, in modes that hold 1.4% of the heat capacity. Half is carried by phonons that are faster than 1.9 km/s, and half by those that live longer than 0.51 ps. These medians follow whichever modes still carry the heat, so more scattering can raise them.", "By frequency, in steps of 100 cm⁻¹ from zero, the shares of the heat are 64, 17, 9, 0, 4, 2 and 0%, with 5% above 700. By branch, counted from the lowest at each wavevector, the first 6 carry 20, 20, 11, 3, 2 and 2%, and the other 78 together 42%.", "These are the 8 modes with the largest shares of the heat on this mesh of 175 wavevectors, each with its number of equivalent wavevectors, its frequency, speed and lifetime, and their joint share: branch 3 at q = (0, 1/5, 0), ×2, 40 cm⁻¹, 4.6 km/s, 2.4 ps, 5.5%; branch 1 at q = (1/7, 0, 0), ×2, 18 cm⁻¹, 2.3 km/s, 8.4 ps, 4.2%; branch 2 at q = (0, 1/5, 1/5), ×4, 30 cm⁻¹, 2.5 km/s, 3.1 ps, 3.5%; branch 2 at q = (0, 1/5, 0), ×2, 23 cm⁻¹, 2.8 km/s, 3.3 ps, 2.9%; branch 2 at q = (0, 0, 1/5), ×2, 20 cm⁻¹, 2.3 km/s, 4.7 ps, 2.7%; branch 2 at q = (1/7, 0, 0), ×2, 19 cm⁻¹, 2.4 km/s, 4.5 ps, 2.5%; branch 3 at q = (0, 0, 1/5), ×2, 34 cm⁻¹, 3.7 km/s, 1.4 ps, 2.0%; branch 1 at q = (1/7, 0, −1/5), ×2, 20 cm⁻¹, 2.2 km/s, 3.9 ps, 1.9%. The modes nearest Γ also stand for the longer waves that the mesh misses, so their shares, and those of the lowest frequencies, depend on the mesh. The four-phonon rates are sampled at random, so the lifetime and share of a mode that is scattered mostly that way can be far off.", "It would be 37% higher without four-phonon scattering, the same with one isotope of each element, and the same by relaxation times, which treat every collision as resisting the flow. Tunnelling between modes gives 72% of it, or 0.48 W/(m K), which is left out of the shares of the heat above. Our own correction for the longest sound waves, which phono3py's mesh samples poorly, gives 4% of the conductivity. In grains of 100 nm, whose walls scatter every phonon, it is 0.67 W/(m K), or 100% as much. That includes 0.48 W/(m K) of tunnelling, which was calculated again with the walls' scattering added to the modes' widths. Of the heat in those grains, tunnelling aside, half is carried below 61 cm⁻¹ and nine tenths below 438, and the lowest three branches carry 49%. With tunnelling, the conductivity within such a grain is 0.73 W/(m K) along a, 0.67 along b and 0.59 along c. Tunnelling isn't calculated again for the mean values without four-phonon scattering and with one isotope of each element, but is held at 0.48 W/(m K).", "By the fitted force constants, the lowest optical mode at Γ is 51 cm⁻¹, with 68% of its kinetic energy on La and 22% on O; and the lowest mode of the waves that double the cell, at q = (1/2, 0, 0), is 39 cm⁻¹, with 56% of its kinetic energy on La, 20% on O and 19% on Cl. Under 40 cm⁻¹ the fit can be off by tens of cm⁻¹, and can hide a weak instability. A mode can be low because its atoms are heavy, so these shares needn't show which atom is held most loosely.", "At 600 K its phonons are strongly damped. Heat then also shifts their frequencies, which is left out, and can change the value by a third or more. The widths and the four-phonon share may be too high, and the conductivity too low, since the crystal has stiff bonds, with phonons up to 1271 cm⁻¹, and where such bonds swing, as in a molecular ion, this method can overstate four-phonon scattering.", "A separate calculation of its harmonic spectrum, by frozen waves, found no imaginary mode at its own wavevectors."]}, "run_times": {"this_property": ["Drawing of randomly displaced supercells: 3 s on 4 vCPUs (Intel Xeon).", "r²SCAN single point, 64 runs: from 11 s (84 atoms, 4 k-points) to 45 s (140 atoms, 6 k-points) on 16 vCPUs (AMD EPYC), summing to 21 min.", "r²SCAN single point, 10 runs: from 23 s to 26 s (both of those: 84 atoms, 2 k-points) on 4 vCPUs (AMD EPYC), summing to 4.1 min.", "r²SCAN DFPT permittivity and Born charges with their ground state (28 atoms, 24 k-points, further k-points of its own for the field's response): 26 s on 16 vCPUs (AMD EPYC).", "phono3py and FourPhonon, phonon Boltzmann transport with three-phonon scattering and randomly sampled four-phonon processes, after a fit of force constants to given forces (28 atoms, 175 three-phonon q-points): 6.2 min on 16 vCPUs (Intel Xeon).", "Together these used 7.6 vCPU-hours."]}}